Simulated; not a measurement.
{"formula": "C6H28As4N2O20Zn4", "space_group": "P-1", "property": "band gap", "method": {"name": "HSE06, without phonons or spin–orbit coupling, but for the values that name the coupling", "program": "dft", "known_error": "In our tests on crystals other than halides to which it gave 4 to 6 eV, HSE06 missed 14 measured band gaps by 0.4 eV on average, nearly always too narrow, and 28 edges of absorption by as much, either way."}, "notes": ["HSE06's band edges were sought on its k-mesh, at points where the ground state's bands lie at or near their edges, and where its own levels pointed to a narrower gap. So a place that symmetry doesn't fix is usually taken from those bands, and is only rough.", "Coordinates of k are in the reciprocal axes of the conventional cell."], "structure": {"cell": {"a": 6.604, "b": 7.986, "c": 11.231, "alpha": 103.08, "beta": 101.04, "gamma": 96.36}, "sites": [["N", "2i", 0.2061, 0.2026, 0.0564], ["H", "2i", -0.0004, 0.6877, 0.7042], ["H", "2i", 0.0636, 0.6789, 0.9605], ["H", "2i", 0.0609, 0.3028, 0.9088], ["H", "2i", 0.1169, -0.0018, 0.893], ["H", "2i", 0.1735, 0.4587, 0.0554], ["H", "2i", 0.2099, 0.94, 0.0368], ["H", "2i", 0.2126, 0.225, 0.1538], ["H", "2i", 0.2499, 0.1607, 0.7352], ["H", "2i", 0.3144, 0.7624, 0.2529], ["H", "2i", 0.4204, 0.0359, 0.7433], ["H", "2i", 0.4317, 0.2076, 0.9469], ["H", "2i", 0.4754, 0.633, 0.2303], ["H", "2i", 0.4941, 0.3694, 0.093], ["H", "2i", 0.4873, 0.8509, 0.9077], ["Zn", "2i", 0.1579, 0.8846, 0.5494], ["Zn", "2i", 0.3389, 0.5629, 0.4082], ["C", "2i", 0.0843, 0.3299, 0.0103], ["C", "2i", 0.1109, 0.0185, 0.9919], ["C", "2i", 0.4275, 0.2343, 0.0458], ["As", "2i", 0.1797, 0.4596, 0.656], ["As", "2i", 0.3212, 0.1283, 0.3703], ["O", "2i", 0.0596, 0.6448, 0.4269], ["O", "2i", 0.143, 0.0685, 0.4499], ["O", "2i", 0.1517, 0.6745, 0.7154], ["O", "2i", 0.2407, 0.2941, 0.3083], ["O", "2i", 0.2658, 0.0364, 0.727], ["O", "2i", 0.2744, 0.3773, 0.775], ["O", "2i", 0.3306, 0.9672, 0.2471], ["O", "2i", 0.3312, 0.6375, 0.2435], ["O", "2i", 0.3526, 0.4659, 0.5651], ["O", "2i", 0.44, 0.8135, 0.5308]], "relaxed_in": "r²SCAN+rVV10", "starting_structure": "a measured one from the Crystallography Open Database"}, "values": {"band_gap_eV": 5.35, "gap_type": "indirect", "valence_top_at": "near k = (−0.33, 0.25, 0.17)", "conduction_bottom_at": "Γ", "least_direct_gap_eV": 5.43, "least_direct_gap_at": "Γ", "band_gap_with_spin_orbit_eV": 5.35}, "ground_state": {"method": "r²SCAN+rVV10", "program": "dft", "energy_above_hull_meV_per_atom": 102, "band_gap_eV": 3.93, "magnetic_order": "none"}, "notes_on_the_results": {"notes": ["Spin–orbit coupling doesn't change the gap in r²SCAN on this structure, and so is taken not to change HSE06's."]}, "run_times": {"this_property": ["HSE06 single point with band energies (64 atoms, 12 k-points, bands at 7 k-points): 51 s on 16 vCPUs (AMD EPYC).", "r²SCAN single point, 2 runs (64 atoms): 12 s (20 k-points) and 21 s (80 k-points) on 16 vCPUs (AMD EPYC).", "r²SCAN single point with band energies, 2 runs (64 atoms, 20 k-points): 15 s (bands at 29 k-points) and 38 s (bands at 107 k-points) on 16 vCPUs (AMD EPYC).", "r²SCAN+SOC single point with band energies (64 atoms, 20 k-points, with a search for the band edges over many further k-points): 34 s on 16 vCPUs (AMD EPYC).", "Together these used 46 vCPU-minutes.", "Of these, the runs added for a study of the band edges with spin–orbit coupling (methods run: r²SCAN, r²SCAN+SOC) used 32 vCPU-minutes.", "A calculation may also rest on runs that weren't added for it."]}}